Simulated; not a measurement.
{"formula": "Cs4Rb2BiAs", "space_group": "P-6m2", "property": "refractive index and optical absorption", "method": {"name": "r²SCAN with spin–orbit coupling, by independent particles, with the shift that would give HSE06's gap without the coupling, and without excitons, local fields or phonons", "program": "dft", "known_error": "In our tests it missed 15 measured gaps of compounds of Tl, Pb or Bi by 0.4 eV on average, mostly too low, and eight refractive indices were 4% too high."}, "notes": ["Each transition is smeared by 0.1 eV, which limits how well an onset is placed.", "The remaining notes are on the crystal's structure and ground state.", "Without spin–orbit coupling, the gap in r²SCAN+rVV10 of a compound of Pb, Bi or Po can be far wider than the real one, as it is in PbTe and Bi₂Te₃.", "With spin–orbit coupling a gap in r²SCAN+rVV10 is usually too narrow, so it needn't be nearer the real one than the gap without."], "caution": "Some of these results are doubtful; see the notes after them.", "values": {"refractive_index_at_long_wavelengths": 2.82, "electronic_permittivity": 7.98, "refractive_index_at_589_nm": 2.07, "refractive_index_at_589_nm_by_polarisation": {"across c": 1.96, "along c": 2.29}, "birefringence_at_long_wavelengths": 0.103, "birefringence_at_589_nm": 0.324, "abbe_number": null, "onset_of_direct_absorption_at_1_per_μm_eV": 0.58, "onset_above_band_gap_eV": 0.34, "onset_of_direct_absorption_at_10_per_μm_eV": 1.34, "direct_absorption_at_589_nm_per_μm": 22, "efficiency_of_an_ideal_solar_cell_0.5_μm_thick_by_direct_absorption_percent": 2.2}, "structure": {"cell": {"a": 6.274, "c": 11.605}, "sites": [["Cs", "2g", 0, 0, 0.3391], ["Cs", "2h", "1/3", "2/3", 0.1742], ["Rb", "1e", "2/3", "1/3", 0], ["Rb", "1f", "2/3", "1/3", 0.5], ["Bi", "1a", 0, 0, 0], ["As", "1d", "1/3", "2/3", 0.5]], "relaxed_in": "r²SCAN+rVV10", "starting_structure": "a calculated one from the Open Quantum Materials Database"}, "ground_state": {"method": "r²SCAN+rVV10", "program": "dft", "energy_above_hull_meV_per_atom": 20, "magnetic_order": "none"}, "notes_on_the_results": {"notes": ["Every transition is moved up by 0.18 eV, which without the coupling would make the least direct gap 0.64 eV, as in HSE06. The coupling narrows r²SCAN's least direct gap by 0.27 eV, to 0.19 eV, which the shift makes 0.37 eV. It narrows r²SCAN's band gap by 0.15 eV, and the same change turns the 0.39 eV in HSE06 into 0.24 eV.", "The absorption at 589 nm is rough: near that height above the edge, a sum on this k-mesh without the coupling is up to 30% off the converged absorption. The absorption that is given below without the coupling is the converged one.", "Some polarisation reaches 1 per μm at 0.51 eV, and at 0.77 eV all of them do, a spread of 0.26 eV. By axis, it is first reached at 0.77 eV across c and 0.51 eV along c.", "Up to 7 eV, the mean ε₂, smoothed by 0.1 eV, has peaks of 7.3 at 1.6 eV and 7.1 at 3.0 eV.", "Light of 589 nm lies above the direct gap, so the index there is the real part of a complex one, which we haven't tested and which can change fast with the wavelength. The mean index rises by 0.3643 from 656 to 486 nm, for an Abbe number of 2.9, which doesn't count, since the crystal absorbs at or near those wavelengths.", "Sunlight (AM1.5G) offers 69.0 mA/cm² above the band gap of 0.24 eV, of which a film 500 nm thick on a mirror, with no reflection at its front, absorbs 62.6 by direct transitions. With only the radiative loss of a perfect absorber with that gap, a film's efficiency would be 2.2%.", "Without the coupling, by the same functional and shift, absorption would reach 1 per μm at 0.80 eV, which is 0.41 eV above its band gap of 0.39 eV; the spread between polarisations would be 0.32 eV; at 589 nm the absorption would be 28 per μm and the index 2.27; a film's efficiency would be 7.4%.", "The coupling could be strong enough here to have inverted the bands, which this crystal's symmetry wouldn't show. If it has, this isn't an ordinary insulator's spectrum.", "The onsets share the error of HSE06's gap. In our tests on 27 semiconductors to which it gave under 1 eV, HSE06 missed the measured gap by 0.2 eV on average.", "The remaining notes are on the crystal's structure and ground state.", "Spin–orbit coupling takes the ground state's density of states at the Fermi level from 0.00 to 0.15 per eV per atom."]}, "run_times": {"this_property": ["r²SCAN single point, 2 runs (8 atoms): 9 s (32 k-points) and 11 s (144 k-points) on 4 vCPUs.", "r²SCAN single point with band energies, 2 runs (8 atoms, 75 k-points): 24 s (bands at 18 k-points) and 25 s (bands at 56 k-points) on 4 vCPUs (Intel Xeon).", "HSE06 single point with band energies, 2 runs (8 atoms, 75 k-points): 49 s (bands at 5 k-points) and 50 s (bands at 3 k-points) on 16 vCPUs (Intel Xeon).", "r²SCAN+SOC single point with band energies (8 atoms, 75 k-points, with a search for the band edges over many further k-points): 23 s on 16 vCPUs (Intel Xeon).", "r²SCAN+SOC ground state and band symmetries (8 atoms, 4×4×4 k-mesh): 61 s on 16 vCPUs (Intel Xeon).", "r²SCAN+SOC single point with independent-particle optics (8 atoms, 81 k-points, 5,184-point k-mesh for the optics, 214 bands): 11 min on 16 vCPUs (Intel Xeon).", "r²SCAN single point with independent-particle optics (8 atoms, 81 k-points, 5,184-point k-mesh for the optics, 107 bands): 64 s on 16 vCPUs (AMD EPYC).", "r²SCAN single point with independent-particle optics (8 atoms, 108 k-points, 107 bands, k·p interpolation between the k-points): 1.9 min on 4 vCPUs (Intel Xeon).", "Together these used 4.1 vCPU-hours."]}}